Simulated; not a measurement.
{"formula": "NbAu8", "space_group": "I4/mmm", "property": "Mössbauer parameters", "of": {"nucleus": "197Au"}, "method": {"name": "r²SCAN", "program": "dft", "known_error": "Those of linear gold(I) were 11 to 38% too small, and those of square-planar gold(III) up to 1.9 mm/s off, most of all where the measured one is near zero. These runs use the DFT code's usual PAW data, as the ground state did."}, "notes": ["The hyperfine field rests on the calculated magnetic order, leaves out its orbital and dipolar parts, which can be as large, and isn't given as a value. It has hardly been tested at this nucleus, and may be several times off.", "Spin–orbit coupling is left out, which can move the gradients at and beside Au. In our tests it moved some heavy elements' by next to nothing, and Bi's in Bi₂Se₃ by over half.", "The gradients are those of the magnetic state, whose order, uneven filling of the orbitals or slight distortion can give a site a gradient or an asymmetry that the structure's symmetry forbids.", "A range runs over a site's atoms, which the magnetic state makes differ."], "caution": "Some of these results are doubtful; see the notes after them.", "values": {"sites": {"Au1": {"isomer_shift_mm_per_s": null, "quadrupole_splitting_mm_per_s": 0.9, "Vzz_1e21_V_per_m2": 7.8, "asymmetry": 0.76, "Vzz_axis": "along c", "contact_hyperfine_field_T": null}, "Au2": {"isomer_shift_mm_per_s": null, "quadrupole_splitting_mm_per_s": -0.11, "Vzz_1e21_V_per_m2": {"from": -0.98, "to": -0.93}, "asymmetry": {"from": 0.45, "to": 0.53}, "Vzz_axis": "along c", "contact_hyperfine_field_T": null}}}, "structure": {"cell": {"a": 8.972, "c": 3.941}, "sites": [["Nb", "2a", 0, 0, 0], ["Au", "8h", 0.3384, 0.3384, 0], ["Au", "8i", 0.3301, 0, 0]], "relaxed_in": "r²SCAN", "starting_structure": "a calculated one from the Alexandria database"}, "ground_state": {"method": "r²SCAN", "program": "dft", "energy_above_hull_meV_per_atom": 86, "magnetic_order": "antiferromagnetic", "kind_of_order_is_decided_in_this_method": false}, "notes_on_the_results": {"notes": ["The parameters are for atoms at rest. Velocities are for the γ ray of 77.3 keV. The splitting has the sign of eQVzz, for the ground level's tabulated quadrupole moment Q of +547 mb (Stone, IAEA, INDC(NDS)-0833, 2021). A site's number counts its element's sites in the structure's order.", "At Au1 the isomer shift comes out as +1.24 mm/s.", "At Au1 the calculation gives a contact hyperfine field of size 4.0 T.", "At Au2 the isomer shift comes out as −0.03 mm/s.", "At Au2, a coarser mesh of k-points changes the quadrupole splitting by 0.01 mm/s.", "At Au2 the calculation gives a contact hyperfine field of size 5.3 to 8.1 T.", "By Löwdin's projections in the DFT code, Au1's d orbitals hold 9.67 electrons, and dxy + dx²−y² − (dxz + dyz)/2 − dz² is +0.05, with z along the axis of Vzz; Au2's d orbitals hold 9.74 electrons, and dxy + dx²−y² − (dxz + dyz)/2 − dz² is −0.02, with z along the axis of Vzz. These counts move charge from anions to cations, so they compare only between sites with like neighbours, and to about 0.03 electron. A positive imbalance makes Vzz more positive, but uneven p orbitals, which aren't counted, often outweigh it.", "The isomer shift is against a source in Pt, from the density at the nucleus by a straight line that is fitted to the measured shifts of 12 sites. It misses those by nearly a fifth of their range, so the shift isn't given as a value.", "The remaining notes are on the crystal's structure and ground state.", "The magnetic order is undecided, since the lowest states are too close to rank with confidence. Only some starts reach its moments, and DFT often gives such a metal moments that the real one lacks, so this one's may not be real.", "We don't give the band gap with spin–orbit coupling, which is in doubt."]}, "run_times": {"this_property": ["r²SCAN single point with electric field gradients, 3 runs (18 atoms, 700 k-points, spin-polarised): 2.2 to 6.0 min each on 16 vCPUs (Intel Xeon), summing to 12 min.", "r²SCAN search for the lowest filling of the orbitals with electric field gradients (18 atoms, 700 k-points, spin-polarised): 12 min on 16 vCPUs (Intel Xeon).", "r²SCAN single point with electric field gradients on a coarser k-mesh as a check (18 atoms, 320 k-points, spin-polarised): 87 s on 16 vCPUs (Intel Xeon).", "r²SCAN single point (18 atoms, 324 k-points, spin-polarised): 2.5 min on 16 vCPUs (Intel Xeon).", "Together these used 7.3 vCPU-hours."]}}